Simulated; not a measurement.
{"material": "amorphous SiO₂/largely crystalline HfO₂ with an oxide layer of 50% P and 50% W", "family": "dipole layers between amorphous silica and largely crystalline hafnia", "design": {"dopant": "W", "codopant": "P", "share": 50}, "added_cations_1e14_per_cm2": {"P": 3.63, "W": 3.63}, "method": "Learned potentials made this structure. NEP89 quenched the two films, and PET-MAD relaxed them, and then, with every mass set to 25 u, melted the middle of the stack at 5000 K, held it at 3200 K for 4.5 ps, cooled it to 1400 K in 9 ps and then to 100 K, and relaxed it. r²SCAN at 500 eV (PAW, Γ point, dipole correction) then relaxed it for up to 12 steps, towards 0.12 eV/Å. Atoms tagged 0 stayed where the potentials put them, and those tagged 2 moved as one body. The undoped stacks' and crystalline oxides' values were calculated beforehand in the DFT code, with the same PAW files. A threshold shift is the vacuum step of a blank, which is the same stack with a layer of HfO₂, less this stack's. In trials with P alone, no chain of bonds joined the silica to the hafnia in 3 of 16 cells. The shift of such a cell is that of two separate faces with the oxide between them, and not of a bonded gate stack.", "check_against_measurements": "This method missed its check: for six elements, differences between mean shifts were 0.32 V off, where 0.25 was allowed and predicting no change gives 0.44. That supports a large change's direction, and not its size. The other quantities are unchecked. No measured shift was compared for P. No measured shift was compared for W.", "limits": "There is no silicon channel, gate metal or fixed charge, and the layer was put at the interface by hand. The potentials have no explicit long-range electrostatics. PET-MAD's energies favour large dipoles more than r²SCAN's do, so it probably exaggerates differences between layers. The slab's free faces can set its gap. The melt's height is fixed by an assumed volume for each oxide, which the added thickness mostly repeats.", "note": "This is one small glass. Its step scatters from glass to glass by 0.6 to 1.2 V, depending on the layer, so only the mean of many is a prediction. A state's shares are as the DFT code divides it among the atoms, and another division would give other shares.", "zero_of_the_shifts": "The blank only adds HfO₂ to HfO₂, which should shift nothing, yet its vacuum step lies 0.26 ± 0.05 V from that of the stack with no layer, for an unknown cause. So the zero of these shifts is unsure by about that much, and those from the blank were mostly more negative than the measured ones.", "threshold_shift_of_all_cells_V": {"mean": -0.335, "standard_error": 0.097, "cells": 124, "mean_from_the_stack_with_no_layer": -0.058}, "r2SCAN": {"vacuum_step_hafnia_less_silica_eV": 0.221, "slab_gap_eV": 1.748, "highest_filled_state_shares": {"O": 0.94, "Si": 0.0, "Hf": 0.02, "P": 0.05, "W": 0.0}, "lowest_empty_state_shares": {"O": 0.38, "Si": 0.03, "Hf": 0.0, "P": 0.0, "W": 0.59}, "threshold_shift_V": -1.923, "largest_force_left_eV_per_angstrom": 0.347, "dopants": {"P": {"effective_coordination_number": 3.79, "oxygen_bond_angstrom": 1.533, "share_of_its_oxygens_on_Si": 0.14, "share_of_its_oxygens_on_Hf": 0.21}, "W": {"effective_coordination_number": 4.15, "oxygen_bond_angstrom": 1.815, "share_of_its_oxygens_on_Si": 0.11, "share_of_its_oxygens_on_Hf": 0.47}}, "Si_O_Si_bridges": 46, "oxygens_on_one_Si": 4, "O_O_bonds": 0}, "structure_from_the_learned_potentials": {"cell_angstrom": [10.5, 10.5, 30.0], "elements": "O O O O O Si Si Si Si O Si Si O O O O O O O O Si Si O O Si Si O O O O Si O O Si Si O O Si O O Si Si Si Si O Si O O O O O O Si Si O O O Si O O O O O Si O O O O O Si O O Hf O Hf Hf Hf Hf O O O O O O O O O O O Hf O O O O O O O O O O O O O O Hf Hf Hf O O O O O Hf Hf Hf O O O O O Hf Hf Hf Hf Hf Hf O Hf O Hf Hf O O O O O Hf Hf O O Hf O O O P O O O P O W O O O O O W O O W O W O P O O O O O O O O O P", "tags": "011010011110010011100101011000111100001111111011100001110000000000111001221111211121211221222121121212211212212121211212122122221122111121222112111111111111111111111111111111", "positions_angstrom": [[1.5, 6.109, 8.337], [10.136, 2.062, 11.534], [1.818, 9.068, 12.108], [9.453, 1.032, 5.01], [10.465, 7.348, 11.972], [4.208, 8.184, 6.015], [9.647, 2.476, 5.805], [9.472, 6.24, 11.382], [0.474, 8.689, 11.244], [3.853, 9.166, 10.269], [7.678, 3.947, 9.246], [3.072, 6.487, 8.204], [7.533, 4.379, 7.706], [9.837, 4.756, 11.901], [8.498, 3.562, 5.392], [2.8, 2.696, 7.329], [2.369, 1.564, 9.68], [1.328, 3.726, 10.615], [5.771, 7.476, 10.975], [9.347, 2.106, 7.368], [7.524, 4.675, 6.12], [10.246, 3.549, 10.909], [7.769, 8.031, 7.449], [3.91, 3.574, 10.872], [6.704, 9.218, 7.479], [0.215, 7.047, 8.718], [7.995, 6.589, 11.935], [3.265, 4.152, 5.245], [8.193, 6.123, 5.736], [9.105, 8.671, 5.209], [2.536, 2.676, 10.848], [6.01, 2.738, 12.213], [9.247, 0.594, 9.486], [6.558, 1.737, 11.069], [9.963, 10.041, 5.522], [0.976, 9.902, 5.002], [5.645, 8.907, 6.294], [2.952, 1.328, 8.194], [5.45, 0.61, 10.808], [2.938, 8.46, 16.784], [6.6, 6.128, 11.287], [4.195, 7.644, 10.711], [9.31, 0.754, 11.078], [4.875, 3.88, 12.155], [9.649, 6.335, 9.736], [2.338, 2.895, 5.773], [7.828, 0.944, 11.663], [3.713, 6.564, 9.656], [6.968, 5.166, 10.046], [3.351, 7.867, 7.368], [0.69, 3.065, 5.64], [9.98, 10.101, 7.144], [4.397, 5.188, 5.883], [4.92, 10.204, 9.597], [5.977, 9.205, 8.914], [5.597, 5.298, 12.247], [5.934, 4.643, 5.68], [2.359, 10.478, 5.617], [3.961, 5.355, 7.451], [3.424, 9.337, 5.195], [2.252, 0.192, 7.249], [2.692, 1.472, 5.022], [4.458, 0.77, 8.458], [8.807, 7.499, 6.342], [10.143, 7.243, 7.205], [4.354, 6.725, 5.268], [0.689, 8.36, 9.643], [9.232, 3.675, 9.649], [6.902, 2.576, 9.708], [9.003, 0.622, 7.925], [7.481, 0.161, 7.496], [3.324, 7.141, 12.024], [4.012, 5.069, 24.569], [5.162, 3.318, 24.994], [8.315, 8.561, 20.83], [5.712, 3.251, 19.702], [0.416, 6.908, 19.696], [0.37, 10.217, 19.574], [10.412, 3.327, 24.998], [9.406, 10.305, 21.108], [1.683, 6.927, 21.361], [3.904, 3.834, 13.495], [2.72, 3.325, 24.945], [6.941, 3.433, 21.383], [5.482, 5.069, 23.18], [1.947, 1.551, 19.165], [6.909, 6.862, 21.083], [5.481, 8.571, 23.178], [10.408, 10.326, 24.993], [5.654, 10.404, 19.745], [7.966, 10.325, 24.943], [8.008, 8.574, 22.986], [5.483, 1.572, 23.175], [6.976, 1.568, 19.609], [2.717, 10.322, 24.94], [9.698, 8.596, 19.308], [1.378, 5.045, 19.755], [2.761, 1.577, 22.985], [4.169, 10.425, 21.221], [2.759, 8.576, 22.981], [9.883, 1.465, 19.343], [5.159, 10.321, 24.99], [5.157, 6.819, 24.993], [1.961, 3.41, 17.671], [5.468, 7.035, 19.524], [1.347, 10.327, 23.467], [2.996, 1.601, 20.957], [8.01, 5.073, 22.988], [10.408, 6.824, 24.994], [6.984, 8.639, 19.071], [7.965, 6.828, 24.944], [5.104, 5.131, 19.918], [6.6, 3.321, 23.468], [8.487, 1.666, 20.869], [1.35, 3.328, 23.47], [4.415, 1.579, 19.305], [4.174, 6.995, 21.183], [8.012, 1.577, 22.987], [6.865, 10.104, 21.328], [7.969, 3.325, 24.945], [3.151, 5.226, 20.86], [4.01, 8.57, 24.566], [9.26, 8.574, 24.571], [8.257, 5.143, 20.868], [6.596, 6.821, 23.469], [9.263, 5.074, 24.572], [2.716, 6.826, 24.936], [4.015, 1.571, 24.569], [9.481, 6.829, 21.229], [0.541, 3.2, 19.394], [6.598, 10.322, 23.468], [0.231, 8.576, 23.181], [4.08, 3.324, 21.057], [9.464, 3.515, 20.796], [1.58, 10.362, 21.269], [3.101, 5.52, 15.995], [9.264, 1.576, 24.572], [3.03, 8.672, 20.902], [0.233, 1.58, 23.182], [2.761, 5.071, 22.983], [1.345, 6.825, 23.465], [9.142, 5.875, 19.024], [4.391, 0.825, 13.939], [0.231, 5.075, 23.179], [8.577, 4.827, 17.938], [4.438, 8.779, 19.384], [1.957, 7.514, 14.188], [0.942, 10.081, 17.199], [4.138, 9.979, 14.575], [5.174, 9.386, 15.463], [2.99, 2.361, 14.078], [3.379, 6.296, 18.743], [6.031, 0.024, 17.66], [8.074, 5.365, 16.682], [7.414, 4.355, 18.973], [2.587, 1.866, 12.264], [3.321, 2.297, 17.718], [3.911, 8.983, 13.396], [1.7, 8.561, 19.384], [6.437, 8.857, 17.109], [9.678, 3.76, 17.933], [2.604, 6.644, 17.176], [5.607, 7.247, 17.407], [2.623, 8.088, 13.036], [2.64, 10.188, 15.17], [3.355, 0.298, 17.418], [4.648, 3.472, 17.849], [0.89, 6.515, 17.532], [7.914, 8.763, 16.289], [1.393, 2.758, 14.456], [1.52, 3.044, 21.318], [9.993, 9.904, 11.588], [3.553, 2.26, 15.847], [2.34, 9.885, 16.757]]}, "structure_after_r2SCAN": {"cell_angstrom": [10.5, 10.5, 30.0], "elements": "O O O O O Si Si Si Si O Si Si O O O O O O O O Si Si O O Si Si O O O O Si O O Si Si O O Si O O Si Si Si Si O Si O O O O O O Si Si O O O Si O O O O O Si O O O O O Si O O Hf O Hf Hf Hf Hf O O O O O O O O O O O Hf O O O O O O O O O O O O O O Hf Hf Hf O O O O O Hf Hf Hf O O O O O Hf Hf Hf Hf Hf Hf O Hf O Hf Hf O O O O O Hf Hf O O Hf O O O P O O O P O W O O O O O W O O W O W O P O O O O O O O O O P", "tags": "011010011110010011100101011000111100001111111011100001110000000000111001221111211121211221222121121212211212212121211212122122221122111121222112111111111111111111111111111111", "positions_angstrom": [[1.5, 6.109, 8.337], [10.153, 2.015, 11.52], [1.764, 9.173, 11.975], [9.453, 1.032, 5.01], [10.505, 7.308, 11.94], [4.208, 8.184, 6.015], [9.647, 2.476, 5.805], [9.477, 6.218, 11.369], [0.408, 8.686, 11.216], [3.835, 9.2, 10.219], [7.636, 3.946, 9.254], [3.072, 6.487, 8.204], [7.533, 4.379, 7.706], [9.775, 4.725, 11.9], [8.498, 3.562, 5.392], [2.8, 2.696, 7.329], [2.387, 1.584, 9.687], [1.274, 3.728, 10.575], [5.77, 7.502, 10.886], [9.347, 2.106, 7.368], [7.524, 4.675, 6.12], [10.209, 3.518, 10.917], [7.769, 8.031, 7.449], [3.859, 3.628, 10.883], [6.704, 9.218, 7.479], [0.207, 7.031, 8.717], [7.998, 6.643, 11.848], [3.265, 4.152, 5.245], [8.193, 6.123, 5.736], [9.105, 8.671, 5.209], [2.501, 2.706, 10.866], [5.921, 2.774, 12.237], [9.208, 0.598, 9.487], [6.5, 1.788, 11.1], [9.963, 10.041, 5.522], [0.976, 9.902, 5.002], [5.645, 8.907, 6.294], [2.952, 1.328, 8.194], [5.441, 0.617, 10.818], [2.545, 8.871, 16.908], [6.592, 6.166, 11.242], [4.185, 7.704, 10.721], [9.257, 0.746, 11.087], [4.816, 3.946, 12.175], [9.664, 6.278, 9.719], [2.338, 2.895, 5.773], [7.796, 1.029, 11.674], [3.617, 6.608, 9.708], [6.954, 5.203, 10.002], [3.351, 7.867, 7.368], [0.69, 3.065, 5.64], [9.98, 10.101, 7.144], [4.397, 5.188, 5.883], [4.928, 10.223, 9.599], [5.984, 9.223, 8.911], [5.588, 5.342, 12.197], [5.934, 4.643, 5.68], [2.359, 10.478, 5.617], [3.961, 5.355, 7.451], [3.424, 9.337, 5.195], [2.252, 0.192, 7.249], [2.692, 1.472, 5.022], [4.458, 0.77, 8.458], [8.807, 7.499, 6.342], [10.143, 7.243, 7.205], [4.354, 6.725, 5.268], [0.619, 8.37, 9.61], [9.171, 3.623, 9.671], [6.808, 2.612, 9.716], [9.003, 0.622, 7.925], [7.481, 0.161, 7.496], [3.455, 7.41, 12.159], [3.691, 5.526, 24.731], [4.841, 3.775, 25.156], [7.972, 9.01, 20.996], [5.375, 3.691, 19.836], [0.058, 7.386, 19.853], [0.015, 10.689, 19.768], [10.091, 3.785, 25.16], [9.079, 10.76, 21.291], [1.349, 7.403, 21.51], [3.832, 4.035, 13.5], [2.399, 3.783, 25.107], [6.583, 3.897, 21.519], [5.161, 5.527, 23.342], [1.567, 1.911, 19.292], [6.566, 7.273, 21.241], [5.16, 9.028, 23.34], [10.087, 10.784, 25.155], [5.309, 10.833, 19.908], [7.646, 10.782, 25.105], [7.688, 9.032, 23.148], [5.162, 2.03, 23.337], [6.613, 1.997, 19.762], [2.396, 10.78, 25.102], [9.329, 9.074, 19.472], [0.913, 5.512, 19.99], [2.44, 2.035, 23.148], [3.843, 10.869, 21.377], [2.438, 9.034, 23.143], [9.503, 1.925, 19.509], [4.838, 10.779, 25.152], [4.836, 7.277, 25.155], [1.879, 3.998, 18.129], [5.116, 7.453, 19.714], [1.026, 10.785, 23.63], [2.651, 2.031, 21.109], [7.689, 5.531, 23.15], [10.087, 7.281, 25.156], [6.619, 9.07, 19.248], [7.644, 7.285, 25.106], [4.665, 5.538, 19.861], [6.28, 3.779, 23.63], [8.119, 2.102, 21.035], [1.03, 3.785, 23.632], [4.038, 2.009, 19.45], [3.833, 7.389, 21.338], [7.691, 2.034, 23.149], [6.546, 10.569, 21.481], [7.648, 3.782, 25.107], [2.762, 5.651, 20.99], [3.689, 9.028, 24.728], [8.939, 9.032, 24.733], [7.948, 5.583, 21.044], [6.276, 7.279, 23.631], [8.942, 5.531, 24.734], [2.395, 7.284, 25.098], [3.694, 2.029, 24.731], [9.144, 7.293, 21.395], [0.203, 3.626, 19.582], [6.277, 10.78, 23.63], [-0.09, 9.034, 23.343], [3.755, 3.766, 21.193], [9.128, 3.942, 20.988], [1.253, 10.822, 21.443], [2.689, 5.902, 16.221], [8.943, 2.034, 24.734], [2.683, 9.101, 21.061], [-0.088, 2.038, 23.344], [2.44, 5.529, 23.146], [1.024, 7.283, 23.627], [8.759, 6.364, 19.187], [4.189, 1.256, 14.252], [-0.09, 5.533, 23.341], [8.255, 5.279, 18.119], [4.089, 9.204, 19.555], [1.935, 7.823, 14.181], [0.577, 10.543, 17.19], [3.861, 10.363, 14.704], [4.812, 9.655, 15.604], [2.68, 2.74, 14.091], [2.88, 6.793, 18.97], [5.657, 0.419, 17.801], [7.741, 5.768, 16.849], [7.113, 4.762, 19.144], [2.527, 1.969, 12.32], [3.017, 2.678, 17.844], [3.705, 9.505, 13.392], [1.335, 9.054, 19.538], [6.075, 9.248, 17.284], [9.402, 4.256, 18.113], [2.182, 7.069, 17.356], [5.246, 7.644, 17.6], [2.614, 8.389, 13.037], [2.328, 10.53, 15.216], [3.01, 0.711, 17.469], [4.509, 3.622, 17.772], [0.46, 6.958, 17.679], [7.543, 9.166, 16.438], [1.103, 3.343, 14.025], [1.211, 3.499, 21.457], [9.85, 9.839, 11.565], [2.801, 2.725, 15.93], [1.978, 10.299, 16.814]]}, "run_times": ["melt and quench of 2 cells with the learned potential PET-MAD, 64 runs (174 atoms): 2,220 to 6,675 s each on 4 vCPUs (AMD EPYC, Intel Xeon).", "r²SCAN relaxation, 128 runs (174 atoms): 137 to 687 s each on 16 vCPUs (AMD EPYC, Intel Xeon).", "HSE06 single point, 4 runs (174 atoms): 412 to 804 s each on 16 vCPUs (AMD EPYC, Intel Xeon)."]}